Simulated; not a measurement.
{"formula": "TlTiO(PO4)", "space_group": "Pna2_1", "property": "relaxed structure and ground state", "method": {"name": "HSEsol", "program": "dft", "in_general": "The crystal is relaxed with density functional theory in a plane-wave PAW code, using HSEsol, a hybrid of PBEsol with a quarter of exact exchange at short range, with spin. DFT starts from a learned potential's guess (PET-MAD or PET-OMat) where that lies near the starting structure, and from the starting structure too where the guess goes far. A few collinear magnetic orders are tried wherever a moment survives, and the relaxation keeps the starting symmetry unless such an order lowers it. All this is at 0 K, for perfectly ordered crystals, without zero-point energy, spin–orbit coupling, a Hubbard U or long-range dispersion forces. Here r²SCAN relaxes each crystal first and searches its magnetic orders. HSEsol then relaxes it again on a coarser k-mesh, and its energy is corrected to the usual mesh by the change that r²SCAN shows between the two. In HSE06, where we tested it, that leaves an error of about 2 meV per atom in an insulator, and up to 20 in a metal. Where both functionals give a crystal no moments and a gap of over 0.15 eV, and r²SCAN shows that the coarser mesh displaces its structure, that is corrected in the same way.", "caveats": ["Spin–orbit coupling, which is left out, may narrow this gap. In our tests on 202 insulators with thallium, pooled over methods from PBE and r²SCAN to hybrids and G₀W₀, it took 0.15 eV off the gap in the median, and up to 1.0.", "HSEsol keeps HSE06's screening length, which HSE06's authors chose partly by its agreement with 13 solids' measured band gaps, and this crystal may have been among them."]}, "structure": {"cell": {"a": 12.85, "b": 6.445, "c": 10.485}, "sites": [["Tl", "4a", 0.1026, 0.1904, 0], ["Tl", "4a", 0.1179, 0.7885, 0.2442], ["Ti", "4a", 0.13, 0.5007, 0.5672], ["Ti", "4a", 0.2451, 0.765, 0.8182], ["P", "4a", 0.0015, 0.3382, 0.312], ["P", "4a", 0.1815, 0.0053, 0.5599], ["O", "4a", 0.0127, 0.5389, 0.6874], ["O", "4a", 0.0144, 0.4869, 0.4238], ["O", "4a", 0.0941, 0.8013, 0.833], ["O", "4a", 0.1002, 0.2067, 0.2952], ["O", "4a", 0.1148, 0.1965, 0.5862], ["O", "4a", 0.1155, 0.814, 0.5304], ["O", "4a", 0.2229, 0.4635, 0.431], ["O", "4a", 0.2223, 0.5519, 0.6853], ["O", "4a", 0.2486, 0.4628, 0.1758], ["O", "4a", 0.246, 0.5452, 0.9455]], "relaxed_in": "HSEsol", "starting_structure": "a measured one from the Crystallography Open Database", "before_relaxation": {"space_group": "Pna2_1", "cell": {"a": 12.906, "b": 6.468, "c": 10.519}, "sites": [["Tl", "4a", 0.1027, 0.1958, 0], ["Tl", "4a", 0.1139, 0.79, 0.2428], ["Ti", "4a", 0.1283, 0.5003, 0.576], ["Ti", "4a", 0.2471, 0.7686, 0.825], ["P", "4a", 0.0012, 0.3343, 0.317], ["P", "4a", 0.1815, 0.0026, 0.5642], ["O", "4a", 0.0116, 0.539, 0.693], ["O", "4a", 0.0145, 0.482, 0.427], ["O", "4a", 0.0941, 0.805, 0.833], ["O", "4a", 0.0999, 0.204, 0.3], ["O", "4a", 0.1143, 0.19, 0.594], ["O", "4a", 0.115, 0.813, 0.534], ["O", "4a", 0.223, 0.465, 0.435], ["O", "4a", 0.2234, 0.545, 0.689], ["O", "4a", 0.2463, 0.459, 0.178], ["O", "4a", 0.2458, 0.545, 0.949]]}}, "values": {"volume_Å3_per_atom": 13.57, "density_g_per_cm3": 5.56, "formation_energy_eV_per_atom": -2.526, "band_gap_eV": 4.01, "least_direct_gap_eV": 4.02, "magnetic_order": "none"}, "measured": ["Measured at 293 K: a = 12.906 Å, b = 6.468 Å and c = 10.519 Å (European Journal of Solid State and Inorganic Chemistry 33, 607, 1996; COD 4030820). The relaxed volume is 1.1% smaller. In the measured cell, the relaxed fractional coordinates put every atom within 0.08 Å of its measured place."], "notes_on_the_results": {"notes": ["Relaxed TlTiO(PO₄): space group Pna2_1, 64 atoms in the primitive cell, 13.57 Å³ per atom, 5.56 g/cm³", "Neighbours: Tl1 has 9 O at 2.69 to 3.16 Å [1 more O at 3.72 Å]. Tl2 has 8 O at 2.73 to 3.20 Å [1 more O at 3.42 Å]. Ti1 and Ti2 have 6 O at 1.75 to 2.12 Å [TiO₆ octahedron, uneven bonds, angles 81 to 101°]. P1 and P2 have 4 O at 1.52 to 1.54 Å. O1, O6 and O10 have 1 P at 1.53 to 1.54 Å, 1 Ti at 1.95 to 2.06 Å (P–O–Ti 131 to 135°) and 2 Tl at 2.76 to 3.20 Å. O2, O4 and O9 have 1 P at 1.52 to 1.54 Å, 1 Ti at 1.96 to 2.12 Å (P–O–Ti 131 to 134°) and 2 Tl (1 at 2.69 to 2.78 and 1 at 3.02 to 3.16 Å). O3 has 1 P at 1.54 Å, 1 Ti at 1.96 Å (P–O–Ti 135°) and 1 Tl at 3.06 Å. O5 has 1 P at 1.53 Å and 1 Ti at 1.98 Å (P–O–Ti 137°). O7 has 2 Ti at 1.79 and 1.88 Å (138° apart) and 2 Tl at 2.77 and 3.17 Å. O8 has 2 Ti at 1.75 and 1.98 Å (137° apart) and 2 Tl at 2.73 and 3.10 Å. The shortest Tl–P distance is 3.34 Å, Ti–Ti 3.42 Å, Tl–Ti 3.62 Å and Tl–Tl 3.65 Å.", "Formation energy: −2.526 eV per atom, from hcp Tl (space group P6_3/mmc), ω-Ti (space group P6/mmm, ferrimagnetic in the lowest state that our search found in HSEsol, unlike the real metal; HSEsol puts this form 27 meV per atom lower than hcp Ti), black P (space group Cmce; measured enthalpies usually start from red P or else from white P, which lies higher) and O₂ molecules.", "Magnetism: no moments.", "r²SCAN had relaxed the crystal to 13.90 Å³ per atom.", "Band gap (HSEsol): 4.01 eV, indirect, from a point near k = (0, 0, 0.44) to Γ. At their nearest, the two edges' k-points lie 0.27 Å⁻¹ apart. The least direct gap is 4.02 eV, at Γ. Spin–orbit coupling, which is left out, may narrow this gap. In our tests on 202 insulators with thallium, pooled over methods from PBE and r²SCAN to hybrids and G₀W₀, it took 0.15 eV off the gap in the median, and up to 1.0. On this structure r²SCAN's gap is 3.10 eV, and its least direct gap is 3.13 eV. Here k is in the reciprocal axes of the conventional cell."]}, "run_times": {"this_calculation": ["The learned potential PET-MAD, first guess at the structure, which DFT may not use (64 atoms): 16 s on 4 vCPUs (AMD EPYC).", "r²SCAN single point, 2 runs (64 atoms): 23 s (12 k-points, spin-polarised) and 2.9 min (54 k-points) on 16 vCPUs.", "r²SCAN single point (64 atoms, 4 k-points): 33 s on 4 vCPUs (AMD EPYC).", "r²SCAN relaxation, 2 runs (64 atoms): 49 s (12 k-points, 7 steps) and 61 s (54 k-points, 2 steps) on 16 vCPUs (Intel Xeon).", "HSEsol relaxation (64 atoms, 4 k-points, 10 steps): 49 min on 16 vCPUs (Intel Xeon).", "r²SCAN single point with band energies, 3 runs (64 atoms, 12 k-points): from 32 s (bands at 25 k-points) to 53 s (bands at 40 k-points) on 16 vCPUs (Intel Xeon), summing to 2.1 min.", "HSEsol single point with band energies (64 atoms, 8 k-points, bands at 2 k-points): 4.5 min on 32 vCPUs (AMD EPYC).", "Together these used 18 vCPU-hours."]}}